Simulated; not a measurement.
{"property": "formation energy and charge levels of a defect in a 2D semiconductor or insulator", "host": "monolayer InSe (GaSe type)", "formula": "InSe", "defect": "Ti on a site of Se", "symbol": "Ti_Se", "series": ["Atoms on a site of Se, in monolayer InSe, with what is put in changing", "Monolayers with Ti on the site of an anion, with the host changing"], "method": "Plane-wave PAW DFT in our DFT code, on a free-standing monolayer that repeats only in its plane, with no symmetry and no vibrations. r²SCAN+rVV10 made 157 rough relaxations in a cell of 36 sites at one k-point, from different sites, remade bonds, random moves and net spins, and from the lowest neutral shapes among 120 relaxations in the learned potential PET-MAD and in another. r²SCAN+rVV10 relaxed the lowest few at each charge in the main cell of 144 sites at Γ, and HSE06, which has no dispersion here, relaxed the lowest few of those, and each charge's shape at the next. r²SCAN+rVV10 also tried HSE06's lowest. rev-vdW-DF2 relaxed only r²SCAN+rVV10's lowest, or failing that HSE06's. Each of these three functionals has its own lattice, which is held. Forces were brought under 0.025 eV/Å. The charges from −2 to +2 were tried. The screened hybrid is a single point on HSE06's structure. It is r²SCAN with a share of exact exchange that follows the sheet's calculated screening, from 14% at short range to 100% at long range. Spin–orbit coupling is only in the values that name it, which are single points with any moment along the normal. Each listed charge's lowest state in the main cell was tested by our DFT code's search for lower electronic states. A charged cell is corrected to a lone defect by our own form of the dielectric-slab correction (after Komsa and others, Phys. Rev. X 4, 031044), with r²SCAN+rVV10's static polarisabilities and the far atoms' potentials.", "lab_check_and_known_error": "This kind missed its lab check for levels, sites and ionisation energies, and passed it for the type of doping. The levels were measured by tunnelling in Mo and W dichalcogenides on substrates, while these sheets are free, and are themselves uncertain by 0.1 to 0.35 eV. With spin–orbit shifts added, HSE06's one-electron levels missed 21 measured depths by 0.30 eV on average (14% of the gap, against a mark of 10%), mostly by being shallower, and ordered 87% of clearly different pairs rightly. Its charge transition levels missed 12 by 0.29 eV (15%), the screened hybrid's by 0.27 (14%), and both ordered only 55% rightly. HSE06 had the measured type of doping in 24 of 26 cases, and the site, shape or spin in 10 of 14, some of them measured on thicker crystals, and two hosts' ionisation energies missed by 3% on average. Before doubtful measurements were set aside those were 25 of 29, 10 of 15 and, for three hosts, 6%. No formation energy was checked against a measurement. In r²SCAN+rVV10, and mostly in Mo and W dichalcogenides, a cell about twice as large moved formation energies and levels by 0.02 eV on average (under 1% of the mean energy or gap), though a shallow carrier's can move by 0.2. In that functional VASP repeated 49 formation energies to 0.02 eV on average (0.7% of their mean size), and 99 levels to under 0.01 eV (0.3% of the gap). In 59 cases from across this kind, a search with three times the starts found an HSE06 state that was over 0.1 eV lower (4% of a typical gap) at 10 of 195 charges, by up to 0.85 eV, though at none in a Mo or W dichalcogenide.", "definitions": "A defect counts as named while its guests stay near their sites and no other atom leaves its own by most of a bond. Other defects of the same atoms, such as swaps, weren't searched in full. Charge transition levels are thermodynamic, between the lowest shapes and spins found at each charge, and include the weakly screened energy of charging a sheet in vacuum. Of the band gaps, only the screened hybrid's and G₀W₀'s have that energy too, so a level just beyond another method's edge (a negative depth) can be inside a free sheet's gap. The screened hybrid's depths can be a few tenths of an eV too large, as its gap is mostly wider than G₀W₀'s and lacks spin–orbit coupling. A substrate or a dielectric would narrow the gap, and make donors and acceptors shallower. A carrier spreads over the cell if its mean weight on the outer half of the atoms is over 60% of that on all. A charge that is only such a carrier isn't counted, and a method that doesn't hold a charge has no value for its levels. A defect that is positive at mid-gap acts as a donor, and one that is negative as an acceptor, while a neutral one may still be a deep trap. There two charges are given where a level lies within 0.1 eV, and a neutral defect's spread carrier counts as given up. The screening length is 2π times the in-plane polarisability. One-electron levels are Kohn–Sham eigenvalues above that method's valence band, aligned by the far atoms with no charge correction. They're among the ten bands on either side of the last filled one, less those that spread over the cell. Without spin or spin–orbit coupling each holds two electrons. HSE06's solid reservoirs have r²SCAN+rVV10's cells, which are scaled to its own minimum unless they hold layers, chains or molecules. In a limit that is rich in one of the host's elements, the monolayer sets the other's, and no further compound is considered. A method in which the monolayer is unstable against its elements has no such limits. Heights count from the bent sheet, and nearest atoms are in Å from the defect's middle, with z along the normal. Moments are Hirshfeld's. A small v is a vacancy.", "notes": ["In HSE06 and r²SCAN+rVV10 neutral Ti_Se is metastable, since the same atoms are lower as another defect, which is described at the end. No barrier between them was calculated, and no other neutral value is of that form.", "Ti_Se(+2) ended with other moments in r²SCAN+rVV10 with spin–orbit coupling than it started with.", "In HSE06 the level to the charge -2 lies well inside the conduction band, and isn't listed."], "host_values": {"lattice_constants_Å": {"HSE06": [4.039], "r²SCAN+rVV10": [4.007], "rev-vdW-DF2": [4.049]}, "bonds_in_HSE06_Å": {"In–Se": [2.65], "In–In": [2.8]}, "band_gap_eV": {"HSE06": 2.27, "screened hybrid": 3.18, "r²SCAN+rVV10": 2.07, "rev-vdW-DF2": 1.46, "r²SCAN+rVV10 with spin–orbit coupling": 2.05, "G₀W₀ from r²SCAN, on HSE06's structure": 3.02}, "valence_band_from_the_vacuum_eV": {"HSE06": -6.43, "screened hybrid": -6.95, "r²SCAN+rVV10": -6.27, "rev-vdW-DF2": -6.16, "r²SCAN+rVV10 with spin–orbit coupling": -6.24}, "static_screening_length_in_r²SCAN+rVV10_Å": 40.1, "carriers_trapped_by_the_perfect_sheet": {"about": "In the same cells and methods, the sheet with no defect was searched for a pair of holes or of electrons that traps itself, from joined atoms and broken bonds, and in HSE06 for a single carrier, from a few distortions. A positive depth means that they are lower trapped than in the band, and a negative one that the state is metastable. No barrier to trapping was calculated, and none of this was checked against a measurement.", "states": [{"carriers": "a hole", "structure_in_HSE06": "No bond is made or broken. The largest moment is 0.09 μB, on Se.", "transition": "(+1/0)", "above_the_valence_band_eV": {"HSE06": -0.24, "screened hybrid": 0.2}}, {"carriers": "two holes", "structure_in_HSE06": "One In lies 1.09 Å outwards from a site of In, with 3 Se at 2.52 Å. One In lies 1.09 Å outwards from a site of In, with 3 Se at 2.52 Å. Those two sites are 2.80 Å apart, one above the other.", "transition": "(+2/0)", "above_the_valence_band_eV": {"HSE06": -0.41, "screened hybrid": -0.05, "r²SCAN+rVV10": -0.74}}]}, "formation_energy_eV_per_formula_unit": {"HSE06": -1.29, "r²SCAN+rVV10": -1.2, "rev-vdW-DF2": -0.89}}, "formation_energy_when_neutral_eV": {"caution": "Some of these results are doubtful; see the notes after them.", "from hcp Ti and solid Se (P3_121)": {"HSE06": 3.62, "r²SCAN+rVV10": 3.86, "rev-vdW-DF2": 3.78}, "on the two limits": "They are lower bounds, since a guest's own compounds with the host's elements may form first, which can raise them by several eV.", "In-rich, with Ti from hcp Ti": {"HSE06": 2.33, "r²SCAN+rVV10": 2.67, "rev-vdW-DF2": 2.89}, "Se-rich, with Ti from hcp Ti": {"HSE06": 3.62, "r²SCAN+rVV10": 3.86, "rev-vdW-DF2": 3.78}, "notes_on_the_results": {"caution": ["At the charge 0 the same atoms were 0.7 eV lower as another defect, in HSE06, which isn't counted."]}}, "charge_with_the_Fermi_level_at_mid_gap": {"HSE06": "0", "screened hybrid": "0", "r²SCAN+rVV10": "0", "rev-vdW-DF2": "0"}, "charges_stable_within_the_gap": {"HSE06": [1, 0], "screened hybrid": [1, 0, -1]}, "charge_transition_levels": [{"transition": "(+2/+1)", "caution": "Some of these results are doubtful; see the notes after them.", "from_the_vacuum_eV": {"HSE06": -6.96, "screened hybrid": -7.02, "r²SCAN+rVV10": -6.96, "rev-vdW-DF2": -6.91, "r²SCAN+rVV10 with spin–orbit coupling": -7.0}, "above_the_valence_band_eV": {"HSE06": -0.53, "screened hybrid": -0.07, "r²SCAN+rVV10": -0.69, "rev-vdW-DF2": -0.75, "r²SCAN+rVV10 with spin–orbit coupling": -0.76}, "below_the_conduction_band_eV": {"HSE06": 2.8, "screened hybrid": 3.25, "r²SCAN+rVV10": 2.76, "rev-vdW-DF2": 2.22, "r²SCAN+rVV10 with spin–orbit coupling": 2.81}, "notes_on_the_results": {"caution": ["In HSE06 and the screened hybrid the perfect sheet's own level for trapped holes is deeper than this one or within 0.2 eV of it, so in this step the defect holds them little better, if at all. At the charge +2 the same atoms were 0.7 eV lower as another defect, in HSE06, which isn't counted. At the charge +1 the same atoms were 0.3 eV lower as another defect, in r²SCAN+rVV10's rough search, though against the neutral state the counted one then gained most of that in the main cell."]}}, {"transition": "(+1/0)", "caution": "Some of these results are doubtful; see the notes after them.", "from_the_vacuum_eV": {"HSE06": -5.53, "screened hybrid": -5.61, "r²SCAN+rVV10": -5.58, "rev-vdW-DF2": -5.73, "r²SCAN+rVV10 with spin–orbit coupling": -5.58}, "above_the_valence_band_eV": {"HSE06": 0.9, "screened hybrid": 1.34, "r²SCAN+rVV10": 0.69, "rev-vdW-DF2": 0.43, "r²SCAN+rVV10 with spin–orbit coupling": 0.66}, "below_the_conduction_band_eV": {"HSE06": 1.36, "screened hybrid": 1.84, "r²SCAN+rVV10": 1.38, "rev-vdW-DF2": 1.04, "r²SCAN+rVV10 with spin–orbit coupling": 1.39}, "notes_on_the_results": {"caution": ["At the charge +1 the same atoms were 0.3 eV lower as another defect, in r²SCAN+rVV10's rough search, though against the neutral state the counted one then gained most of that in the main cell. At the charge 0 the same atoms were 0.7 eV lower as another defect, in HSE06, which isn't counted."]}}, {"transition": "(0/-1)", "caution": "Some of these results are doubtful; see the notes after them.", "from_the_vacuum_eV": {"HSE06": -4.13, "screened hybrid": -4.17, "r²SCAN+rVV10": -4.22, "rev-vdW-DF2": -4.57, "r²SCAN+rVV10 with spin–orbit coupling": -4.21}, "above_the_valence_band_eV": {"HSE06": 2.3, "screened hybrid": 2.77, "r²SCAN+rVV10": 2.05, "rev-vdW-DF2": 1.59, "r²SCAN+rVV10 with spin–orbit coupling": 2.03}, "below_the_conduction_band_eV": {"HSE06": -0.03, "screened hybrid": 0.41, "r²SCAN+rVV10": 0.02, "rev-vdW-DF2": -0.12, "r²SCAN+rVV10 with spin–orbit coupling": 0.02}, "notes_on_the_results": {"caution": ["At the charge 0 the same atoms were 0.7 eV lower as another defect, in HSE06, which isn't counted. At the charge -1 the same atoms were 0.3 eV lower as another defect, in HSE06, which isn't counted."]}}], "agreement_of_the_methods": "HSE06, r²SCAN+rVV10 and rev-vdW-DF2 agree on the sign of the formation energy from the elements, and span 0.24 eV, or 6% of the largest. HSE06, screened hybrid, r²SCAN+rVV10 and rev-vdW-DF2 agree on its charge at mid-gap. From the vacuum, the 4 functionals' (+2/+1) levels span 0.11 eV, or 5% of HSE06's gap. From the vacuum, the 4 functionals' (+1/0) levels span 0.20 eV, or 9% of HSE06's gap. From the vacuum, the 4 functionals' (0/-1) levels span 0.44 eV, or 19% of HSE06's gap.", "states": [{"charge": 2, "method": "HSE06", "net_spin_μB": 4, "structure": "One Ti lies 0.35 Å outwards and 1.39 Å sideways from a site of Se, with 2 Se at 2.69 Å and 3 In at 2.93 (×2) and 3.43 Å. The sheet bends by 0.2 Å across the cell.", "largest_moments_μB": ["Ti 2.32", "In 0.22", "In 0.22", "In 0.22", "In 0.16", "Se 0.09", "Se 0.09"], "Bader_charges_e": ["Ti +1.03"], "one_electron_levels_in_the_gap_eV": {"HSE06": ["0.66: down, empty, 51% on In, 41% on Se, 8% on Ti", "1.56: down, empty, 56% on In, 28% on Se, 15% on Ti", "2.04: down, empty, 55% on In, 31% on Se, 14% on Ti"], "r²SCAN+rVV10 with spin–orbit coupling": ["0.15 (×2): filled", "0.30: empty", "0.88: empty", "1.41 (×2): empty", "1.50: empty", "1.90 (×2): empty", "2.02: empty"]}, "charge_correction_eV": 2.78, "nearest_atoms": ["Ti 0.60 -0.35 2.81", "In -2.14 1.23 1.47", "Se 1.28 -2.93 2.49", "Se 3.17 0.36 2.49", "In -0.84 -2.11 0.96", "In 1.41 1.78 0.96", "In 3.44 -1.99 1.21", "Se -2.50 3.69 2.48", "Se -4.44 0.32 2.48", "Se -2.60 -3.17 2.55", "Se 1.44 3.84 2.55"], "next_states_found": [{"higher_by_eV": {"HSE06": 0.31}, "net_spin_μB": 4, "structure": "One Ti lies 0.49 Å outwards and 1.25 Å sideways from a site of Se, with 2 Se at 2.74 Å and 3 In at 2.82 and 3.28 (×2) Å. The sheet bends by 0.3 Å across the cell."}]}, {"charge": 1, "method": "HSE06", "net_spin_μB": 3, "structure": "One Ti lies 0.46 Å outwards and 1.39 Å sideways from a site of Se, with 2 Se at 2.70 Å and 3 In at 2.89 (×2) and 3.43 Å. Around a taken site of Se, In–In has closed from 4.04 to 3.38 Å (×2). The sheet bends by 0.2 Å across the cell.", "largest_moments_μB": ["Ti 2.20", "In 0.18", "In 0.18", "Se 0.06", "Se 0.06"], "Bader_charges_e": ["Ti +1.04"], "one_electron_levels_in_the_gap_eV": {"HSE06": ["0.13 (×2): up, filled, 41% on Se, 34% on In, 24% on Ti", "0.21: down, filled, 49% on Se, 45% on In, 6% on Ti", "1.54: down, empty, 56% on In, 30% on Se, 14% on Ti", "2.19: down, empty, 52% on In, 34% on Se, 13% on Ti"], "r²SCAN+rVV10 with spin–orbit coupling": ["0.07 (×2): filled", "0.18: filled", "0.25: filled", "0.46: filled", "1.16: empty", "1.78: empty", "1.94: empty", "2.00: empty"]}, "charge_correction_eV": 0.72, "nearest_atoms": ["Ti 0.60 -0.35 2.91", "In -2.08 1.20 1.43", "Se 1.27 -2.92 2.48", "Se 3.16 0.36 2.48", "In -0.87 -1.93 0.99", "In 1.24 1.72 0.99", "In 3.43 -1.98 1.24", "Se -2.47 3.66 2.54", "Se -4.41 0.31 2.54", "Se 1.43 3.84 2.53", "Se -2.61 -3.16 2.53"], "next_states_found": [{"higher_by_eV": {"HSE06": 0.26}, "net_spin_μB": 3, "structure": "One Ti lies 0.57 Å outwards and 1.28 Å sideways from a site of Se, with 2 Se at 2.77 Å and 3 In at 2.79 and 3.19 (×2) Å. Of the host's atoms, these have drawn together: In–In from 4.04 to 3.24 Å. The sheet bends by 0.3 Å across the cell."}, {"higher_by_eV": {"HSE06": 0.48}, "net_spin_μB": 1, "structure": "One Ti lies 0.63 Å beyond the sheet's outer plane of atoms, in a hollow, with 2 Se at 2.56 and 2.65 Å and 2 In at 2.67 and 3.32 Å. A site of Se is empty, and around it In–In is 3.13, 3.61 and 3.88 Å, against 4.04 Å in the perfect sheet. Of the host's atoms, these have drawn together: In–In from 4.04 to 3.13 Å. The sheet bends by 0.3 Å across the cell."}]}, {"charge": 0, "method": "HSE06", "net_spin_μB": 2, "structure": "One Ti lies 0.33 Å beyond the sheet's outer plane of atoms, in a hollow, with 2 Se at 2.68 Å and 4 In at 2.81 (×2), 3.23 and 3.59 Å. A site of Se is empty, and around it In–In is 3.16 (×2) and 4.26 Å, against 4.04 Å in the perfect sheet. Of the host's atoms, these have drawn together: In–In from 4.04 to 3.16 Å (×2). The sheet bends by 0.2 Å across the cell.", "largest_moments_μB": ["Ti 1.87"], "Bader_charges_e": ["Ti +1.09"], "one_electron_levels_in_the_gap_eV": {"HSE06": ["0.11: up, filled, 65% on Ti, 20% on Se, 15% on In", "0.26: up, filled, 54% on Se, 39% on In, 7% on Ti", "0.31: up, filled, 63% on Ti, 21% on Se, 16% on In", "0.53: up, filled, 41% on In, 32% on Ti, 27% on Se", "0.30: down, filled, 52% on Se, 43% on In, 5% on Ti", "0.93: down, filled, 53% on In, 31% on Se, 16% on Ti"], "r²SCAN+rVV10 with spin–orbit coupling": ["0.24: filled", "0.30: filled", "0.46: filled", "0.55: filled", "0.79: filled", "0.84: filled", "1.96: empty"]}, "nearest_atoms": ["Ti 0.61 -0.35 2.85", "In -1.94 1.12 1.52", "Se 1.26 -2.93 2.53", "Se 3.17 0.37 2.52", "In -1.01 -1.87 1.14", "In 1.12 1.81 1.14", "In 3.39 -1.96 1.25", "Se -4.40 0.30 2.59", "Se -2.46 3.67 2.59"], "next_states_found": [{"higher_by_eV": {"HSE06": 0.44}, "net_spin_μB": 2, "structure": "One Ti lies 0.53 Å outwards and 1.38 Å sideways from a site of Se, with 3 In at 2.63 and 3.15 (×2) Å and 2 Se at 2.71 Å. Of the host's atoms, these have drawn together: In–In from 4.04 to 3.13 Å. The sheet bends by 0.3 Å across the cell."}]}, {"charge": -1, "method": "HSE06", "net_spin_μB": 1, "structure": "One Ti lies 0.38 Å beyond the sheet's outer plane of atoms, in a hollow, with 2 Se at 2.73 Å and 4 In at 2.75 (×2), 3.02 and 3.62 Å. A site of Se is empty, and around it In–In is 3.24 (×2) and 3.97 Å, against 4.04 Å in the perfect sheet. Of the host's atoms, these have drawn together: In–In from 4.04 to 3.24 Å (×2). The sheet bends by 0.2 Å across the cell.", "largest_moments_μB": ["Ti 1.51", "In -0.12"], "Bader_charges_e": ["Ti +1.09"], "one_electron_levels_in_the_gap_eV": {"HSE06": ["0.14: up, filled, 65% on Se, 35% on In", "0.39: up, filled, 68% on Ti, 19% on Se, 12% on In", "0.54: up, filled, 45% on Se, 40% on In, 14% on Ti", "0.74: up, filled, 39% on In, 36% on Ti, 25% on Se", "0.77: up, filled, 52% on Ti, 27% on In, 21% on Se", "0.14: down, filled, 65% on Se, 35% on In", "0.51: down, filled, 51% on Se, 45% on In", "1.08: down, filled, 52% on In, 30% on Se, 19% on Ti", "1.52: down, filled, 53% on In, 30% on Se, 18% on Ti"], "r²SCAN+rVV10 with spin–orbit coupling": ["0.15 (×2): filled", "0.50 (×2): filled", "0.74: filled", "0.95: filled", "1.04: filled", "1.10: filled", "1.38: filled"]}, "charge_correction_eV": 0.64, "nearest_atoms": ["Ti 0.61 -0.35 2.91", "In -1.89 1.09 2.01", "In -0.82 -1.82 1.07", "In 1.17 1.62 1.07", "Se 3.25 0.30 2.64", "Se 1.37 -2.96 2.64", "In 3.41 -1.97 1.28", "Se -4.55 0.28 2.70", "Se -2.51 3.80 2.69", "Se -2.60 -3.20 2.56", "Se 1.48 3.86 2.56"], "next_states_found": [{"higher_by_eV": {"HSE06": 0.08}, "net_spin_μB": 1, "structure": "One Ti lies 0.48 Å beyond the sheet's outer plane of atoms, with 3 In at 2.60 and 2.96 (×2) Å and 2 Se at 2.68 Å. A site of Se is empty, and around it In–In is 3.34 and 3.38 (×2) Å, against 4.04 Å in the perfect sheet. Of the host's atoms, these have drawn apart: In–Se from 2.65 to 3.11 Å and In–Se from 2.65 to 3.14 Å. The sheet bends by 0.2 Å across the cell."}, {"higher_by_eV": {"HSE06": 0.35}, "net_spin_μB": 3, "structure": "One Ti lies 0.23 Å beyond the sheet's outer plane of atoms, in a hollow, with 2 Se at 2.64 and 2.67 Å and 4 In at 2.81 (×2), 3.29 and 3.41 Å. A site of Se is empty, and around it In–In is 2.98, 3.03 and 4.16 Å, against 4.04 Å in the perfect sheet. Of the host's atoms, these have drawn together: In–In from 4.04 to 2.98 Å and In–In from 4.04 to 3.03 Å. Of the host's atoms, these have drawn apart: In–Se from 2.65 to 3.24 Å. The sheet bends by 0.2 Å across the cell."}]}], "lowest_neutral_shapes_of_the_search": [{"method": "r²SCAN+rVV10, roughly, in the small cell", "above_the_lowest_eV": 0.0, "net_spin_μB": 2, "structure": "One Ti lies 0.38 Å beyond the sheet's outer plane of atoms, in a hollow, with 2 Se at 2.64 and 2.70 Å and 4 In at 2.79, 2.81, 3.22 and 3.54 Å. A site of Se is empty, and around it In–In is 3.12 (×2) and 4.15 Å, against 4.01 Å in the perfect sheet. Of the host's atoms, these have drawn together: In–In from 4.01 to 3.11 Å and In–In from 4.01 to 3.12 Å."}, {"method": "r²SCAN+rVV10, roughly, in the small cell", "above_the_lowest_eV": 0.35, "net_spin_μB": 2, "structure": "One Ti lies 0.55 Å outwards and 1.30 Å sideways from a site of Se, with 2 Se at 2.63 and 2.86 Å and 3 In at 2.70, 2.98 and 3.07 Å. Around a taken site of Se, In–In has closed from 4.01 to 3.29 Å. Of the host's atoms, these have drawn together: In–In from 4.01 to 3.22 Å. The sheet bends by 0.2 Å across the cell."}, {"method": "r²SCAN+rVV10, roughly, in the small cell", "above_the_lowest_eV": 0.39, "net_spin_μB": 0, "structure": "One Ti lies 0.49 Å beyond the sheet's outer plane of atoms, in a hollow, with 2 Se at 2.53 and 2.61 Å and 3 In at 2.60, 2.96 and 3.02 Å. A site of Se is empty, and around it In–In is 3.25, 3.39 and 3.47 Å, against 4.01 Å in the perfect sheet. Of the host's atoms, these have drawn together: In–In from 4.01 to 3.25 Å. Of the host's atoms, these have drawn apart: In–Se from 2.64 to 3.17 Å. The sheet bends by 0.2 Å across the cell."}, {"method": "r²SCAN+rVV10, roughly, in the small cell", "above_the_lowest_eV": 0.42, "net_spin_μB": 2, "structure": "One Ti lies 0.59 Å outwards and 1.37 Å sideways from a site of Se, with 3 In at 2.62, 3.17 and 3.19 Å and 2 Se at 2.71 Å. Around a taken site of Se, In–In has closed from 4.01 to 3.52 Å. Of the host's atoms, these have drawn together: In–In from 4.01 to 3.11 Å. The sheet bends by 0.2 Å across the cell."}], "the_same_neutral_atoms_as_another_defect": {"lower_by_eV": {"HSE06": 0.65, "r²SCAN+rVV10": 0.6}, "method": "HSE06", "net_spin_μB": 2, "structure": "One In lies 1.74 Å beyond the sheet's outer plane of atoms, bridging two atoms, with 2 Se at 2.94 and 3.06 Å and 1 Ti at 3.45 Å. One Ti lies 0.26 Å outwards and 0.33 Å sideways from a site of In, with 2 Se at 2.56 and 2.61 Å and 4 In at 2.90, 3.34 and 3.46 (×2) Å. A site of Se is empty, and around it In–In is 3.18 Å, against 4.04 Å in the perfect sheet. Those two sites are 2.64 Å apart. Of the host's atoms, these have drawn together: In–In from 4.04 to 3.18 Å."}, "run_times": ["r²SCAN+rVV10 single point in our DFT code (36 atoms): 12 s on 4 vCPUs (AMD EPYC).", "r²SCAN+rVV10 rough relaxations of the search, up to eight in turn, in our DFT code, 34 runs (36 atoms): 99 to 10,621 s each on 4 vCPUs (AMD EPYC, AMD EPYC 9755, Intel Xeon).", "relaxations with a learned potential, and not DFT (36 atoms): 11 s on one shared H100.", "relaxations with the learned potential PET-MAD, and not DFT (36 atoms): 92 s on 16 vCPUs (AMD EPYC).", "r²SCAN+rVV10 single point in our DFT code, 7 runs (144 atoms): 79 to 371 s each on 16 vCPUs (AMD EPYC, AMD EPYC 9755, Intel Xeon 6975P-C).", "r²SCAN+rVV10 relaxation in our DFT code, 16 runs (144 atoms): 179 to 1,456 s each on 16 vCPUs (AMD EPYC, AMD EPYC 9755, Intel Xeon, Intel Xeon 6975P-C).", "HSE06 single point in our DFT code (144 atoms): 15 s on one H200.", "HSE06 relaxation in our DFT code, 23 runs (144 atoms): 30 to 82 s each on one H100.", "r²SCAN+rVV10 relaxation in our DFT code, in which at least one calculation stopped for want of memory, 3 runs (144 atoms): 434 to 1,092 s each on 16 vCPUs (AMD EPYC, AMD EPYC 9755).", "r²SCAN+rVV10 relaxation in our DFT code, 3 runs (144 atoms): 28 to 31 s each on one H100.", "r²SCAN+rVV10 search for a lower electronic state in our DFT code, 6 runs (144 atoms): 758 to 1,552 s each on 16 vCPUs (AMD EPYC 9755, Intel Xeon, Intel Xeon 6975P-C, Intel Xeon Platinum 8488C).", "HSE06 search for a lower electronic state in our DFT code, 7 runs (144 atoms): 64 to 81 s each on one H100.", "screened hybrid single point in our DFT code (144 atoms): 53 s on one H200.", "screened hybrid single point with a search for a lower electronic state in our DFT code, 5 runs (144 atoms): 223 to 280 s each on one H100.", "rev-vdW-DF2 single point in our DFT code (144 atoms): 48 s on 16 vCPUs (AMD EPYC).", "rev-vdW-DF2 relaxation with a search for a lower electronic state in our DFT code, 5 runs (144 atoms): 374 to 795 s each on 16 vCPUs (AMD EPYC 9755, Intel Xeon 6975P-C).", "r²SCAN+rVV10 spin–orbit single point in our DFT code (144 atoms): 18 s on one H200.", "r²SCAN+rVV10 spin–orbit single point with a search for a lower electronic state in our DFT code, 5 runs (144 atoms): 34 to 150 s each on one H100.", "r²SCAN+rVV10 search for a lower electronic state in our DFT code, in which at least one calculation stopped for want of memory (144 atoms): 461 s on 16 vCPUs (Intel Xeon 6975P-C).", "r²SCAN+rVV10 search for a lower electronic state in our DFT code (144 atoms): 77 s on one H100."]}